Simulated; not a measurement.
{"formula": "Gd3AlVS7", "space_group": "P6_3", "property": "Bader charges", "method": {"name": "r²SCAN, with Bader's analysis of the density", "program": "our DFT code", "known_error": "In our tests on over 100 crystals, our DFT code's and VASP's mean charges of an element differed by 0.01 e in the median, and by about 0.3 e at most, in perchlorates, where our DFT code's match a calculation with all the electrons."}, "notes": ["Sites are numbered by element in the order of the structure's list, and are given only where an element's atoms differ by 0.05 e or more.", "A Bader charge is not an oxidation state: in a salt it's usually smaller, and in an alloy it also counts how the atoms share the space.", "Our own script averages the atoms' charges, and gives any maximum of the density on a bond between two like atoms of a non-metal or metalloid to those atoms.", "The remaining notes are on the crystal's structure and ground state.", "r²SCAN can choose the wrong magnetic order, or give one to a crystal that really has none."], "caution": "The crystal's structure or ground state is in some doubt; see the notes after the results.", "values": {"mean_charges_e": {"Gd": 1.95, "Al": 2.36, "V": 1.28, "S": -1.36}, "charges_of_unlike_sites_e": {"S1": -1.41, "S2": -1.3, "S3": -1.4}, "mean_basin_volumes_Å3": {"Gd": 16.6, "Al": 4.9, "V": 10.5, "S": 26.6}}, "structure": {"cell": {"a": 9.707, "c": 6.17}, "sites": [["Gd", "6c", 0.1535, 0.3782, 0], ["Al", "2b", "1/3", "2/3", 0.4246], ["V", "2a", 0, 0, 0.3363], ["S", "2b", "1/3", "2/3", 0.786], ["S", "6c", 0.1006, 0.2347, 0.5891], ["S", "6c", 0.0925, 0.5707, 0.273]], "relaxed_in": "r²SCAN", "starting_structure": "a calculated one from the Materials Project"}, "ground_state": {"method": "r²SCAN", "program": "our DFT code", "energy_above_hull_meV_per_atom": 0, "magnetic_order": "antiferromagnetic", "kind_of_order_is_decided_in_this_method": false}, "notes_on_the_results": {"notes": ["The remaining notes are on the crystal's structure and ground state.", "The magnetic order is undecided, since the lowest states are too close to rank with confidence.", "Without a U, the gap in r²SCAN of a compound with moments on an open d shell can be several times too narrow."]}, "run_times": {"this_property": ["Our DFT code, r²SCAN single point with Bader charges (24 atoms, 96 k-points, spin-polarised): 3.0 min on 16 vCPUs (AMD EPYC)."]}}